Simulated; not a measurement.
{"material": "MgBr₂ on SnSe₂, antiparallel", "series": ["One layer on SnSe₂, antiparallel, on a common lattice: the upper layer changes", "MgBr₂ on one layer, antiparallel, on a common lattice: the lower layer changes"], "method": "Plane-wave PAW DFT in VASP, with static nuclei and a dipole correction, for a free-standing stack. It's relaxed in r²SCAN+rVV10 at 380 eV and 12×12 k-points, and again in each of rev-vdW-DF2, optB86b-vdW and LDA, on that method's own lattice. The layers are strained to one lattice, at which their tensions cancel, so there is no moiré. HSE06-D3(BJ) gives single points on the r²SCAN+rVV10 structures, at 350 eV and 9×9 k-points. Levels are generalised Kohn–Sham ones, on the mesh and the lines of symmetry, or for HSE06 on its mesh and at the main method's edges and valleys. Spin–orbit coupling is left out unless it's named, and starts with spin were tried in r²SCAN+rVV10. Each layer's type of structure is assumed, and it may never have been made in that form. The whole upper layer is shifted along the cell's long diagonal, and at each shift only its mean place in the plane is held. Each stacking keeps its symmetry, which in the hollows is threefold. Barriers and stresses are read from a Fourier series through those energies and slopes. Real bilayers switch by moving their walls, so the barrier gives no coercive field. The FFT grids are set by hand, so that compared runs share them, and VASP warns wherever one is under its accurate size.", "definitions": "In the eclipsed stacking the facing anions lie over each other, and the hollow ones are a third and two thirds of the cell's long diagonal from it. A stacking's letters are its planes' sites from the bottom, with capitals for the anions and a space between layers. Two layers are parallel if the sites run the same way from the first plane of each to its second. The binding energy is against the layers alone on the same lattice, per area of one interface, and a spacing is between the facing planes of atoms. The potential's step is the electrostatic potential in the vacuum above less that below, and so is positive where the dipole points up. An electron's vacuum level is that much higher below than above. The polarisation is the dipole per area, which is ε₀ times the step. The moved electrons are those that cross the middle of a gap as the layers are put together.", "known_errors": ["Against measurements, r²SCAN+rVV10's mean absolute error, as a share of their mean, is 16% for the steps of BN's and four dichalcogenides' parallel stacks of 2 to 6 layers (chiefly Wang et al., arXiv:2108.07659, and Cao et al., arXiv:2407.20303; 14 values, mostly too low; 18% in changes between like cases, with 13 of 16 the right way; mark met); 2.8% for a BN bilayer's steps up to 1.7 GPa (arXiv:2609.30491; 5 values, mostly too high; 13% in changes between like cases, with 10 of 10 the right way; mark met); 6% for the splittings at K between the layers of WSe₂ (2 values; 36% in changes between like cases, with 1 of 1 the right way; mark met); 7% for bilayers' shear modes (10 values, mostly too low; 29% in changes between like cases, with 4 of 4 the right way; mark met); 6% for their breathing modes (7 values, mostly too low; 48% in changes between like cases, with 5 of 5 the right way; mark met); 51% for a shear wall's width in WS₂ (Weston et al., arXiv:1911.12664, who don't define it; 1 value, too high; mark missed); 0.3% for hexagonal layers' lattice constants, against their bulk crystals' (11 values, mostly too high; 2.2% in changes between like cases, with 53 of 53 the right way; mark met); 1.6% for the distances between layers' middles, against their bulk crystals' (13 values, mostly too high; 3.4% in changes between like cases, with 67 of 67 the right way; mark met). The marks are our own, and were set beforehand.", "Barriers and binding energies weren't checked against measurements. In an early sample of these bilayers, the bridge's energy differs from the RPA's by 6% (40 cases, and 30% at worst) in r²SCAN+rVV10, and by 77% (40 cases, mostly above, and 124% at worst) in HSE06-D3(BJ). Neither the RPA nor HSE06-D3(BJ) has its own spacings, on which that energy depends steeply.", "The LDA has no long-range dispersion. Its binding energies in an early sample of bilayers differ from r²SCAN+rVV10's by 34% (144 cases, mostly below, and 50% at worst).", "In an early sample, Quantum ESPRESSO differs from VASP by 7% (47 cases, mostly below, and at worst −9.9 against +1.9 mV) in the step, and 11% (56 cases, mostly below, and 18% at worst) in the bridge's energy. Each such percentage is the sum of the differences' sizes over the sum of the values'. A later case can differ by more than the sample's worst.", "A Janus layer's own step differs between the codes through Quantum ESPRESSO's potentials, which were made for PBE. In one MoSSe layer its step is 11% under VASP's with PseudoDojo's and 5% over with SG15's, while harder potentials move VASP's by under 2%.", "Band edges and gaps weren't checked against measurements. These methods' gaps, HSE06's included, are usually under a free layer's quasiparticle gap."], "layers_from_the_bottom": [{"layer": "SnSe₂", "structure": "octahedral (T)", "r²SCAN+rVV10": {"own_lattice_constant_A": 3.816, "strain_percent": 0.05, "size_of_its_own_step_V": 0.0}}, {"layer": "MgBr₂", "structure": "octahedral (T)", "r²SCAN+rVV10": {"own_lattice_constant_A": 3.821, "strain_percent": -0.08, "size_of_its_own_step_V": 0.0}}], "symmetry": "The two hollow stackings aren't related by symmetry, so they can differ in energy, and their dipoles needn't be opposite.", "lattice_constant_A": {"r²SCAN+rVV10": 3.817, "rev-vdW-DF2": 3.836, "optB86b-vdW": 3.829, "LDA": 3.765}, "binding_energy_in_the_lower_hollow_meV_per_A2": {"r²SCAN+rVV10": 12.67, "LDA": 8.18}, "stackings": {"first hollow": {"sites": "AbC AcB", "spacing_A": {"r²SCAN+rVV10": 3.29, "rev-vdW-DF2": 3.221, "optB86b-vdW": 3.222, "LDA": 3.096}, "potential's_step_mV": {"r²SCAN+rVV10": 117.2, "rev-vdW-DF2": 151.1, "optB86b-vdW": 147.4, "LDA": 174.9, "HSE06-D3(BJ)": 97.0}, "upward_force_left_on_the_upper_layer_eV_per_A_per_cell": {"HSE06-D3(BJ)": -0.068}, "electrons_moved_up_1e12_per_cm2": {"r²SCAN+rVV10": [-3.11]}, "shear_mode_of_rigid_layers_per_cm": {"r²SCAN+rVV10": 13.9, "optB86b-vdW": 14.2, "LDA": 14.8}, "breathing_mode_of_rigid_layers_per_cm": {"r²SCAN+rVV10": 28.2, "rev-vdW-DF2": 28.7, "optB86b-vdW": 28.9, "LDA": 29.4}, "gap_eV": {"r²SCAN+rVV10": 1.115, "rev-vdW-DF2": 0.712, "rev-vdW-DF2 with spin–orbit coupling": 0.663, "optB86b-vdW": 0.728, "LDA": 0.705, "HSE06": 1.487}, "valence_and_conduction_edges_against_the_vacuum_above_eV": {"r²SCAN+rVV10": [-6.231, -5.115], "rev-vdW-DF2": [-6.007, -5.295], "rev-vdW-DF2 with spin–orbit coupling": [-5.94, -5.277], "optB86b-vdW": [-5.964, -5.235], "LDA": [-5.932, -5.227], "HSE06": [-6.452, -4.965]}, "their_places": {"r²SCAN+rVV10": ["0.25 of the way from Γ to M, with 100% and 0% on the layers from the bottom", "M, with 99% and 1% on the layers from the bottom"], "rev-vdW-DF2 with spin–orbit coupling": ["Γ, with 100% and 0% on the layers from the bottom", "M, with 98% and 2% on the layers from the bottom"], "HSE06": ["0.25 of the way from Γ to M, with 100% and 0% on the layers from the bottom", "M, with 99% and 1% on the layers from the bottom"]}}, "second hollow": {"sites": "AbC BaC", "energy_over_the_first_hollow_meV_per_cell": {"r²SCAN+rVV10": 0.81, "rev-vdW-DF2": 1.31, "optB86b-vdW": 1.34, "LDA": 2.59, "HSE06-D3(BJ)": 0.91}, "spacing_A": {"r²SCAN+rVV10": 3.286, "rev-vdW-DF2": 3.22, "optB86b-vdW": 3.222, "LDA": 3.094}, "potential's_step_mV": {"r²SCAN+rVV10": 114.2, "rev-vdW-DF2": 138.0, "optB86b-vdW": 135.2, "LDA": 158.7, "HSE06-D3(BJ)": 94.8}, "upward_force_left_on_the_upper_layer_eV_per_A_per_cell": {"HSE06-D3(BJ)": -0.066}, "electrons_moved_up_1e12_per_cm2": {"r²SCAN+rVV10": [-2.97]}, "shear_mode_of_rigid_layers_per_cm": {"r²SCAN+rVV10": 13.9, "optB86b-vdW": 14.2, "LDA": 14.6}, "breathing_mode_of_rigid_layers_per_cm": {"r²SCAN+rVV10": 28.0, "rev-vdW-DF2": 28.4, "optB86b-vdW": 28.6, "LDA": 28.9}, "gap_eV": {"r²SCAN+rVV10": 1.09, "rev-vdW-DF2": 0.68, "rev-vdW-DF2 with spin–orbit coupling": 0.632, "optB86b-vdW": 0.698, "LDA": 0.664, "HSE06": 1.465}, "valence_and_conduction_edges_against_the_vacuum_above_eV": {"r²SCAN+rVV10": [-6.234, -5.144], "rev-vdW-DF2": [-6.021, -5.34], "rev-vdW-DF2 with spin–orbit coupling": [-5.954, -5.323], "optB86b-vdW": [-5.976, -5.279], "LDA": [-5.95, -5.286], "HSE06": [-6.455, -4.989]}, "their_places": {"r²SCAN+rVV10": ["0.25 of the way from Γ to M, with 100% and 0% on the layers from the bottom", "M, with 99% and 1% on the layers from the bottom"], "rev-vdW-DF2 with spin–orbit coupling": ["Γ, with 100% and 0% on the layers from the bottom", "M, with 99% and 1% on the layers from the bottom"], "HSE06": ["0.25 of the way from Γ to M, with 100% and 0% on the layers from the bottom", "M, with 99% and 1% on the layers from the bottom"]}}, "bridge": {"sites": "midway between the hollows", "energy_over_the_first_hollow_meV_per_cell": {"r²SCAN+rVV10": 12.46, "LDA": 13.48, "HSE06-D3(BJ)": 18.09}, "spacing_A": {"r²SCAN+rVV10": 3.399, "LDA": 3.215}, "potential's_step_mV": {"r²SCAN+rVV10": 99.9, "LDA": 146.4, "HSE06-D3(BJ)": 83.4}, "upward_force_left_on_the_upper_layer_eV_per_A_per_cell": {"HSE06-D3(BJ)": -0.065}}, "eclipsed": {"sites": "AbC CbA", "energy_over_the_first_hollow_meV_per_cell": {"r²SCAN+rVV10": 58.73, "LDA": 51.76, "HSE06-D3(BJ)": 86.32}, "spacing_A": {"r²SCAN+rVV10": 3.901, "rev-vdW-DF2": 3.826, "optB86b-vdW": 3.816, "LDA": 3.765}, "potential's_step_mV": {"r²SCAN+rVV10": 45.3, "rev-vdW-DF2": 67.8, "optB86b-vdW": 68.5, "LDA": 63.5, "HSE06-D3(BJ)": 41.4}, "upward_force_left_on_the_upper_layer_eV_per_A_per_cell": {"HSE06-D3(BJ)": -0.056}}}, "sliding_between_the_hollows": {"change_in_the_step_from_the_first_to_the_second_mV": {"r²SCAN+rVV10": -3.0, "rev-vdW-DF2": -13.1, "optB86b-vdW": -12.1, "LDA": -16.2, "HSE06-D3(BJ)": -2.2}, "half_the_change_in_polarisation_pC_per_m": {"r²SCAN+rVV10": 0.013, "rev-vdW-DF2": 0.058, "optB86b-vdW": 0.054, "LDA": 0.072, "HSE06-D3(BJ)": 0.01}, "methods_agree_on_that_change's_sign": "yes", "methods_agree_on_the_lower_hollow": "yes", "barrier_from_the_lower_hollow_meV_per_cell": {"r²SCAN+rVV10": 12.46, "LDA": 13.54}, "barrier_from_the_lower_hollow_meV_per_A2": {"r²SCAN+rVV10": 0.988, "LDA": 1.103}, "barrier_from_the_higher_hollow_meV_per_cell": {"r²SCAN+rVV10": 11.65, "LDA": 10.95}, "largest_shear_stress_out_of_the_lower_hollow_MPa": {"r²SCAN+rVV10": 221.0, "LDA": 244.0}}, "r²SCAN+rVV10_along_the_long_diagonal": {"shift_from_the_eclipsed_stacking_A": [0.0, 1.102, 2.204, 2.755, 3.306, 3.857, 4.408, 5.51], "energy_meV_per_cell": [58.73, 36.93, 0.0, 6.95, 12.46, 7.66, 0.81, 37.3], "spacing_A": [3.901, 3.646, 3.29, 3.347, 3.399, 3.349, 3.286, 3.649], "potential's_step_mV": [45.3, 69.0, 117.2, 108.3, 99.9, 106.4, 114.2, 67.7]}, "r²SCAN+rVV10_structure_in_the_first_hollow": {"cell_A": [[3.306, -1.9087, 0.0], [3.306, 1.9087, 0.0], [0.0, 0.0, 24.0]], "fractional_positions": {"Se": "0.0000 0.0000 0.3031; 0.6667 0.6667 0.4347", "Sn": "0.3333 0.3333 0.3689", "Br": "0.0000 0.0000 0.5718; 0.3333 0.3333 0.6969", "Mg": "0.6667 0.6667 0.6343"}}, "run_times": ["r²SCAN+rVV10 relaxation in VASP, 15 runs (3 to 6 atoms): 44 to 352 s each on 8 vCPUs (AMD EPYC, Intel Xeon).", "r²SCAN+rVV10 relaxation in VASP, 6 runs (6 atoms): 213 to 399 s each on 16 vCPUs (AMD EPYC).", "r²SCAN+rVV10 single point and bands in VASP, 2 runs (6 atoms): 100 to 200 s each on 16 vCPUs (AMD EPYC).", "r²SCAN+rVV10 single points in VASP, 2 runs (6 atoms): 410 to 467 s each on 8 vCPUs (AMD EPYC, Intel Xeon).", "rev-vdW-DF2 relaxation in VASP, 18 runs (3 to 6 atoms): 30 to 245 s each on 8 vCPUs (AMD EPYC, Intel Xeon).", "rev-vdW-DF2 single point and bands in VASP, 2 runs (6 atoms): 68 to 87 s each on 8 vCPUs (AMD EPYC).", "rev-vdW-DF2 single point and bands with spin–orbit coupling in VASP, 2 runs (6 atoms): 238 to 307 s each on 16 vCPUs (AMD EPYC, Intel Xeon).", "rev-vdW-DF2 single points in VASP, 2 runs (6 atoms): 160 to 161 s each on 8 vCPUs (AMD EPYC).", "optB86b-vdW relaxation in VASP, 18 runs (3 to 6 atoms): 21 to 273 s each on 8 vCPUs (AMD EPYC, Intel Xeon).", "optB86b-vdW single point and bands in VASP, 2 runs (6 atoms): 72 to 73 s each on 8 vCPUs (AMD EPYC).", "optB86b-vdW single points in VASP, 2 runs (6 atoms): 175 to 205 s each on 8 vCPUs (AMD EPYC, Intel Xeon).", "LDA relaxation in VASP, 18 runs (3 to 6 atoms): 14 to 208 s each on 8 vCPUs (AMD EPYC, Intel Xeon).", "LDA single point and bands in VASP, 2 runs (6 atoms): 47 to 79 s each on 8 vCPUs (AMD EPYC).", "LDA single points in VASP, 2 runs (6 atoms): 90 to 158 s each on 8 vCPUs (AMD EPYC, Intel Xeon).", "HSE06-D3(BJ) single point in VASP, 4 runs (6 atoms): 608 to 1,514 s each on 32 vCPUs (AMD EPYC).", "r²SCAN+rVV10 single points with spin in VASP, 2 runs (6 atoms): 264 to 297 s each on 8 vCPUs (AMD EPYC).", "r²SCAN+rVV10 single points of the layers, together and alone, in VASP, 2 runs (6 atoms): 192 to 234 s each on 8 vCPUs (AMD EPYC, Intel Xeon)."]}